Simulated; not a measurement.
{"formula": "Cs2YPaS4", "space_group": "P2/m", "property": "Bader charges", "method": {"name": "r²SCAN+rVV10, with Bader's analysis of the density", "program": "our DFT code", "known_error": "In our tests on over 100 crystals, our DFT code's and VASP's mean charges of an element differed by 0.01 e in the median, and by about 0.3 e at most, in perchlorates, where our DFT code's match a calculation with all the electrons."}, "notes": ["A Bader charge is not an oxidation state: in a salt it's usually smaller, and in an alloy it also counts how the atoms share the space.", "Our own script averages the atoms' charges, and gives any maximum of the density on a bond between two like atoms of a non-metal or metalloid to those atoms.", "Electrons between the atoms, as in an electride, count as an atom's unless the density has a maximum there.", "The values leave out spin–orbit coupling.", "The remaining notes are on the crystal's structure and ground state.", "Few compounds of Pa have been made, so a missing competing phase is likelier than usual.", "A partly filled 5f shell has several states in r²SCAN, and a calculation can end in one that is up to 0.1 eV per atom above the lowest, with another gap and another ranking of the magnetic orders.", "r²SCAN puts the filled 5f levels of protactinium too high and the empty ones too low, which can close a gap.", "r²SCAN+rVV10 can give a metal moments that are too large, or that the real one lacks, and can choose the wrong order."], "caution": "The crystal's structure or ground state is in some doubt; see the notes after the results.", "structure": {"cell": {"a": 7.083, "b": 4.056, "c": 8.394, "beta": 106.15}, "sites": [["Cs", "1a", 0, 0, 0], ["Cs", "1e", 0.5, 0.5, 0], ["Y", "1f", 0, 0.5, 0.5], ["Pa", "1g", 0.5, 0, 0.5], ["S", "2m", 0.2265, 0, 0.6845], ["S", "2n", 0.2683, 0.5, 0.3134]], "relaxed_in": "r²SCAN+rVV10", "starting_structure": "a calculated one from the Alexandria database"}, "values": {"mean_charges_e": {"Cs": 0.75, "Y": 1.99, "Pa": 2.06, "S": -1.39}, "mean_basin_volumes_Å3": {"Cs": 35.1, "Y": 15.0, "Pa": 21.8, "S": 31.2}}, "ground_state": {"method": "r²SCAN+rVV10", "program": "our DFT code", "energy_above_hull_meV_per_atom": 30, "magnetic_order": "antiferromagnetic"}, "notes_on_the_results": {"notes": ["The remaining notes are on the crystal's structure and ground state.", "The ground state's moments on protactinium are the spins alone, without the orbital moments that spin–orbit coupling brings. The real moments on protactinium, and their order, may be quite different, or they may vanish."]}, "run_times": {"this_property": ["Our DFT code, r²SCAN+rVV10 single point with Bader charges (16 atoms, 180 k-points, spin-polarised): 3.4 min on 16 vCPUs (Intel Xeon)."]}}